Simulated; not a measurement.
{"formula": "Fe3CoGa", "space_group": "Cm", "property": "orbital make-up of the electronic states", "method": {"name": "r²SCAN, with Löwdin's projections of the states", "program": "our DFT code", "known_error": "In our tests on 61 crystals, our DFT code and VASP agreed within 0.05 eV on a centre and 1 point on a share nine times in ten, but another choice of orbitals often changes a share by 10 to 60% of itself, and typically moves a centre by 0.1 eV, or by 0.3 for an early metal's d and 0.7 for a metal's p."}, "notes": ["Our DFT code projects the states on free atoms' orbitals, made orthogonal by Löwdin's method, and our own script averages over energy, so counts and shares are approximate.", "A shell's centre is the mean energy of the middle 80% of its filled states, over all its element's atoms, and its marks are the means around their 10% and 90% points. Its count includes its share of the bonds, so a formally empty shell has one too.", "Energies are from the Fermi level, and states are counted down to −12 eV, or −17 for Ga 4s and Ga 4p. A shell may have gaps between its marks, so its centre is a mean and needn't be a level. Weight in a distant band can pull a mark far out, and the centre too.", "Densities of states are of both spins, and are converged to about 5%, except beside narrow peaks and in dips. Those at the Fermi level are averaged over about 0.1 eV, so beside a steep edge they take in its tail.", "The rest of the states lies in shells that aren't named, such as most elements' outer s, or in no orbital, as between the atoms. Most metals' empty p shells aren't projected on, so their neighbours' counts and shares take in part of that weight.", "The remaining notes are on the crystal's structure and ground state.", "r²SCAN puts the magnetic metals Cr, Fe and Co too low in energy beside many of their compounds, so one that has been made can seem unstable, most of all where that element is among its competing phases.", "r²SCAN can give a metal moments that are too large, or that the real one lacks, and can choose the wrong order."], "values": {"filled_shells": {"Fe 3d": {"electrons_per_atom": 6.7, "centre_eV": -2.75, "lower_mark_eV": -4.8, "upper_mark_eV": -1.0}, "Co 3d": {"electrons_per_atom": 7.8, "centre_eV": -2.63, "lower_mark_eV": -4.6, "upper_mark_eV": -1.1}, "Ga 4s": {"electrons_per_atom": 1.3, "centre_eV": -7.64, "lower_mark_eV": -10.1, "upper_mark_eV": -3.0}, "Ga 4p": {"electrons_per_atom": 2.8, "centre_eV": -4.03, "lower_mark_eV": -7.4, "upper_mark_eV": -1.2}}, "states_at_the_fermi_level_per_eV_per_atom": 0.44, "mean_states_per_eV_per_atom_in_ranges_from_the_fermi_level": {"−1.5 to 0 eV": 0.8, "−0.3 to 0 eV": 0.5, "0 to 0.3 eV": 0.5, "0 to 1.5 eV": 0.66}, "shares_at_the_fermi_level_percent": {"Fe 3d": 60, "Co 3d": 16, "Ga 4p": 10, "Ga 4s": 2, "the rest": 12}, "states_at_the_fermi_level_per_eV_per_atom_of_its_element": {"Fe 3d": 0.45, "Co 3d": 0.35, "Ga 4s": 0.045, "Ga 4p": 0.23}}, "structure": {"cell": {"a": 11.75, "b": 4.123, "c": 5.017, "beta": 100.32}, "sites": [["Fe", "2a", 0, 0, 0], ["Fe", "2a", 0.0096, 0, 0.5051], ["Fe", "2a", 0.2008, 0, 0.3994], ["Fe", "2a", 0.2046, 0, 0.9035], ["Fe", "2a", 0.4072, 0, 0.7891], ["Fe", "2a", 0.6092, 0, 0.1962], ["Co", "2a", 0.5982, 0, 0.6956], ["Co", "2a", 0.8002, 0, 0.0941], ["Ga", "2a", 0.4038, 0, 0.2786], ["Ga", "2a", 0.7993, 0, 0.6061]], "relaxed_in": "r²SCAN", "starting_structure": "a calculated one from the Alexandria database"}, "ground_state": {"method": "r²SCAN", "program": "our DFT code", "energy_above_hull_meV_per_atom": 57, "magnetic_order": "ferromagnetic"}, "notes_on_the_results": {"notes": ["Within 1.5 eV of the Fermi level the density of states, per eV and atom and averaged over about 0.1 eV, is highest (1.64) at the lower end of that range. Within 1.5 eV of the Fermi level it is lowest (0.44) at +0.65 eV."]}, "run_times": {"this_property": ["Our DFT code, r²SCAN single point with density of states (10 atoms, 567 k-points, 3,757-point k-mesh for the density of states, spin-polarised): 3.9 min on 16 vCPUs (AMD EPYC)."]}}